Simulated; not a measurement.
{"formula": "GdVO3", "space_group": "Pnma", "property": "lattice thermal conductivity", "of": {"temperature_K": 300}, "method": {"name": "the phonons' Boltzmann equation with three-phonon, four-phonon and isotope scattering but none by spins, and wave-like tunnelling between branches, on forces from r²SCAN+U", "program": "The DFT code, phono3py 4.13 and FourPhonon 1.3, with our own scripts for the force constants", "known_error": "Our test against measurement left out runs that failed such a check."}, "notes": ["Those differ slightly, which adds to the error of any difference between the runs, and can by itself fail a check.", "The crystal is taken as perfectly ordered, and any mixing of its elements on one kind of site, as in a solid solution, would usually lower the conductivity, and greatly if their masses differ widely.", "The forces are those of the ferrimagnetic state that was calculated, at 0 K. Heat that the spins carry is left out, and so is their scattering of phonons. That scattering would lower the lattice's part, above all where the spins are disordered. In our test at 300 K, MnF₂, MnO and MnTe, and NiO and Fe₂O₃ with a U, came out at 0.7 to 1.4 times their measured conductivities, but Cr₂O₃ at 3.4 times.", "Wavevectors q are in the reciprocal axes of the conventional cell.", "The remaining notes are on the crystal's structure and ground state.", "In our tests on oxides, the gap in r²SCAN with a U missed measured ones by 0.5 eV on average, and was about as often too wide as too narrow.", "r²SCAN+U can choose the wrong magnetic order, or give one to a crystal that really has none."], "caution": "Some of these results are doubtful; see the notes after them.", "values": {"conductivity_W_per_m_K": null}, "structure": {"cell": {"a": 5.701, "b": 7.59, "c": 5.331}, "sites": [["Gd", "4c", 0.0675, 0.25, 0.4822], ["V", "4a", 0, 0, 0], ["O", "4c", 0.4626, 0.25, 0.6054], ["O", "8d", 0.1918, 0.5531, 0.6988]], "relaxed_in": "r²SCAN+U (U = 1 eV on V)", "starting_structure": "a calculated one from the Materials Project"}, "ground_state": {"method": "r²SCAN+U", "program": "dft", "energy_above_hull_meV_per_atom": 0, "magnetic_order": "ferrimagnetic"}, "notes_on_the_results": {"notes": ["The conductivity isn't settled, since the fitted force constants miss the cubic forces by 40.4%, where the limit is 25%. That is a failure of the fit, which in a magnet or a metal can come of the electrons changing their state as the atoms move.", "The solution itself came to 6.65 W/(m K), as a mean over directions. That and the figures below may be far off, and count as no values. The force constants were fitted to the forces in 66 randomly displaced supercells, with Born charges found by perturbation theory with PBEsol+U, on the crystal as relaxed in that, with a U of 2.4 eV on V.", "By direction, the solution came to 5.71 W/(m K) along a, 8.04 along b and 6.21 along c.", "The heat capacity is 2.84 MJ/(m³ K). In displacements as large as classical thermal motion's, the cubic forces are 16% of the harmonic ones. The strongest bonds set that figure, which says little of a loosely held atom. Over all the modes, most of which carry little heat, the phonons' widths are on average 1.8% of their frequencies. Four-phonon collisions make 3% of the scattering of those that carry the heat.", "Half of the heat is carried by phonons below 65 cm⁻¹, and nine tenths below 246, in a spectrum that reaches 655. Half is carried by free paths of over 51 nm, in modes that hold 0.58% of the heat capacity. Half is carried by phonons that are faster than 2.9 km/s, and half by those that live longer than 14 ps. These medians follow whichever modes still carry the heat, so more scattering can raise them.", "By frequency, in steps of 50 cm⁻¹ from zero, the shares of the heat are 33, 44, 6, 2, 5, 4 and 2%, with 4% above 350. By branch, counted from the lowest at each wavevector, the first 6 carry 18, 26, 30, 3, 1 and 1%, and the other 54 together 22%.", "These are the 8 modes with the largest shares of the heat on this mesh of 315 wavevectors, each with its number of equivalent wavevectors, its frequency, speed and lifetime, and their joint share: branch 3 at q = (0, 0, 1/9), ×2, 43 cm⁻¹, 5.9 km/s, 68 ps, 6.3%; branch 3 at q = (0, 1/5, 0), ×2, 55 cm⁻¹, 5.8 km/s, 34 ps, 4.3%; branch 3 at q = (1/7, 1/5, 0), ×4, 75 cm⁻¹, 5.3 km/s, 24 ps, 4.1%; branch 3 at q = (0, 1/5, 1/9), ×4, 68 cm⁻¹, 5.4 km/s, 23 ps, 3.9%; branch 3 at q = (1/7, 0, 0), ×2, 48 cm⁻¹, 5.3 km/s, 29 ps, 2.9%; branch 3 at q = (1/7, 1/5, 1/9), ×8, 82 cm⁻¹, 4.6 km/s, 12 ps, 2.7%; branch 2 at q = (1/7, 0, 0), ×2, 31 cm⁻¹, 3.6 km/s, 56 ps, 2.6%; branch 2 at q = (0, 1/5, 0), ×2, 34 cm⁻¹, 3.8 km/s, 44 ps, 2.4%. The modes nearest Γ also stand for the longer waves that the mesh misses, so their shares, and those of the lowest frequencies, depend on the mesh.", "It would be 2% higher without four-phonon scattering, 1% higher with one isotope of each element, and the same by relaxation times, which treat every collision as resisting the flow. Tunnelling between modes gives 6% of it, or 0.41 W/(m K), which is left out of the shares of the heat above. Our own correction for the longest sound waves, which phono3py's mesh samples poorly, gives 16% of the conductivity. In grains of 100 nm, whose walls scatter every phonon, it is 4.30 W/(m K), or 65% as much. Of the heat in those grains, tunnelling aside, half is carried below 77 cm⁻¹ and nine tenths below 290, and the lowest three branches carry 59%. With the bulk crystal's tunnelling, the conductivity within such a grain is 3.76 W/(m K) along a, 5.26 along b and 3.89 along c. Tunnelling isn't calculated again for the mean values without four-phonon scattering, with one isotope of each element and in grains, but is held at 0.41 W/(m K).", "By the fitted force constants, the lowest optical mode at Γ is 91 cm⁻¹, moving the atoms mostly along b, with 92% of its kinetic energy on Gd; and the lowest mode of the waves that double the cell, at q = (0, 1/2, 0), is 65 cm⁻¹, moving the atoms mostly along c, with 72% of its kinetic energy on Gd, 14% on O and 14% on V.", "A separate calculation of its harmonic spectrum, by frozen waves, found no imaginary mode at its own wavevectors."]}, "run_times": {"this_property": ["Drawing of randomly displaced supercells: 2 s on 4 vCPUs (Intel Xeon).", "r²SCAN+U single point, 68 runs (spin-polarised): from 1.8 min (60 atoms, 12 k-points) to 16 min (100 atoms, 18 k-points) on 16 vCPUs (AMD EPYC), summing to 6.5 h.", "r²SCAN+U single point, with its SCF unconverged, 7 runs (spin-polarised): from 9.2 min to 4.9 h (both of those: 60 atoms, 12 k-points) on 16 vCPUs (AMD EPYC), summing to 7.3 h.", "r²SCAN+U single point, 5 runs (spin-polarised): from 26 min (60 atoms, 12 k-points) to 2.3 h (100 atoms, 2×2×2 k-mesh) on 32 vCPUs, summing to 5.9 h.", "r²SCAN+U single point, unfinished (100 atoms, 9 k-points, spin-polarised): 5.0 h on 32 vCPUs (AMD EPYC).", "PBEsol+U single point, 5 runs (20 atoms, spin-polarised): from 9 s (24 k-points, light settings) to 39 s (180 k-points) on 4 vCPUs (AMD EPYC), summing to 86 s.", "PBEsol+U single point (20 atoms, 192 k-points, spin-polarised): 20 s on 16 vCPUs (AMD EPYC).", "PBEsol+U search for the lowest filling of the orbitals, 2 runs (20 atoms, 18 k-points, spin-polarised, light settings): 13 s to 3.6 min each on 4 vCPUs (AMD EPYC).", "PBEsol+U relaxation (20 atoms, 90 k-points, spin-polarised, 8 steps): 23 s on 16 vCPUs (AMD EPYC).", "PBEsol+U single point with band energies, 2 runs (20 atoms, 180 k-points, spin-polarised): 17 s (bands at 32 k-points) and 28 s (bands at 117 k-points) on 16 vCPUs (AMD EPYC).", "PBEsol+U DFPT permittivity and Born charges with their ground state (20 atoms, 96 k-points, 384-point k-mesh for the field's response in a reduced basis, spin-polarised): 6.1 min on 16 vCPUs (AMD EPYC).", "phono3py and FourPhonon, phonon Boltzmann transport with three-phonon scattering and randomly sampled four-phonon processes, after a fit of force constants to given forces (20 atoms, 315 three-phonon q-points): 4.7 min on 16 vCPUs (AMD EPYC).", "Together these used 574 vCPU-hours."]}}